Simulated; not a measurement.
{"formula": "Zr3Cu9Al2", "space_group": "Immm", "property": "plasma frequency and Fermi velocity", "method": {"name": "r²SCAN", "program": "The DFT code and BoltzTraP2 26.3.1", "known_error": "In our tests on 28 metals, its plasma frequencies missed the measured ones by 13% in the median and were mostly too high, most of all in the magnets Fe and FeSn, at 1.7 and 2.6 times the measured."}, "notes": ["BoltzTraP2 interpolated the bands from 1272 irreducible k-points. The sums over the Fermi surface are at 300 K, without spin–orbit coupling. The plasma frequency is Drude's, unscreened. All electrons are taken to have one mean free path λ, which isn't calculated. Correlations that make electrons heavier are left out."], "values": {"plasma_frequency_eV": 3.44, "rms_fermi_velocity_1e5_m_per_s": 3.2, "resistivity_times_mean_free_path_1e-16_ohm_m2": 15.0, "lowest_plasma_frequency_eV": 2.95, "highest_plasma_frequency_eV": 3.98, "resistivity_times_mean_free_path_along_best_axis_1e-16_ohm_m2": 12.1, "resistivity_times_mean_free_path_along_worst_axis_1e-16_ohm_m2": 18.8}, "structure": {"cell": {"a": 4.116, "b": 8.187, "c": 12.057}, "sites": [["Zr", "2a", 0, 0, 0], ["Zr", "4i", 0, 0, 0.2853], ["Cu", "2d", 0.5, 0, 0.5], ["Cu", "8l", 0, 0.2886, 0.1362], ["Cu", "8l", 0, 0.3558, 0.3373], ["Al", "4h", 0, 0.1817, 0.5]], "relaxed_in": "r²SCAN", "starting_structure": "a calculated one from the Alexandria database"}, "ground_state": {"method": "r²SCAN", "program": "dft", "energy_above_hull_meV_per_atom": 99, "magnetic_order": "none"}, "notes_on_the_results": {"notes": ["The plasma frequency is 3.98 eV along a, 3.32 along c and 2.95 along b, with a root mean square of 3.44. On their own k-mesh, these sums have 0.64 states per eV and atom at the Fermi level.", "The resistivity times λ is 12.1 × 10⁻¹⁶ Ω m² along a, 15.7 along c and 18.8 along b, with a harmonic mean of 15.0."]}, "run_times": {"this_property": ["r²SCAN single point with band energies, 11 runs (14 atoms, 288 k-points): from 16 s (bands at 188 k-points) to 50 s (bands at 320 k-points) on 16 vCPUs, summing to 5.7 min.", "BoltzTraP2, band interpolation and Boltzmann transport, 4 runs (14 atoms, 8 bands): from 6 s (76 irreducible k-points) to 16 s (1,272 irreducible k-points) on 4 vCPUs (AMD EPYC), summing to 36 s.", "Together these used 94 vCPU-minutes."]}}